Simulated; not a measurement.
{"formula": "Ta3W4Mo2", "space_group": "P-3m1", "property": "electric field gradients and quadrupole couplings", "method": {"name": "r²SCAN", "program": "dft", "known_error": "In our tests on 74 crystals, 83 quadrupole couplings of various elements lay typically 10% from the measured ones, and within 25% four times in five, though small ones can be far off."}, "notes": ["The gradients are for atoms at rest. Vzz is the tensor's principal value of largest size. A coupling is the size of eQVzz/h, for the isotope's tabulated quadrupole moment Q (Stone, IAEA, INDC(NDS)-0833, 2021). A site's number counts its element's sites in the structure's order.", "Spin–orbit coupling is left out, which can move the gradients at and beside Ta and W. In our tests it moved some heavy elements' by next to nothing, and Bi's in Bi₂Se₃ by over half.", "We haven't compared a gradient at W1 and W2 with measurement, so the known error doesn't cover it."], "caution": "Some of these results are doubtful; see the notes after them.", "values": {"sites": {"Ta1": {"Vzz_1e21_V_per_m2": 0.1, "asymmetry": 0.0, "isotope": "181Ta", "quadrupole_coupling_size_MHz": 7.68, "highest_NQR_line_MHz": 1.65}, "Ta2": {"Vzz_1e21_V_per_m2": -2.05, "asymmetry": 0.0, "isotope": "181Ta", "quadrupole_coupling_size_MHz": 157, "highest_NQR_line_MHz": 33.6}, "W1": {"Vzz_1e21_V_per_m2": -0.58, "asymmetry": 0.0}, "W2": {"Vzz_1e21_V_per_m2": -0.34, "asymmetry": 0.0}, "Mo": {"Vzz_1e21_V_per_m2": 0.77, "asymmetry": 0.0, "Vzz_axis": "along c (along its bonds to Ta and W)", "isotope": "95Mo", "quadrupole_coupling_size_MHz": 0.407, "highest_NQR_line_MHz": 0.122}}}, "structure": {"cell": {"a": 4.531, "c": 8.3}, "sites": [["Ta", "1a", 0, 0, 0], ["Ta", "2d", "1/3", "2/3", 0.4423], ["W", "2c", 0, 0, 0.3339], ["W", "2d", "1/3", "2/3", 0.1108], ["Mo", "2d", "1/3", "2/3", 0.7814]], "relaxed_in": "r²SCAN", "starting_structure": "a calculated one from the Alexandria database"}, "ground_state": {"method": "r²SCAN", "program": "dft", "energy_above_hull_meV_per_atom": 70, "magnetic_order": "none"}, "notes_on_the_results": {"notes": ["At Mo, a coarser mesh of k-points changes the gradient by 7%.", "By Löwdin's projections, Mo's d orbitals hold 5.27 electrons, and dxy + dx²−y² − (dxz + dyz)/2 − dz² is −0.03, with z along the axis of Vzz. These counts move charge from anions to cations, so they compare only between sites with like neighbours, and to about 0.03 electron. A positive imbalance makes Vzz more positive, but uneven p orbitals, which aren't counted, often outweigh it.", "At Ta1, Ta2, W1 and W2, a coarser mesh of k-points may change the gradient by up to a quarter, or by 0.04 × 10²¹ V/m² where it is small."]}, "run_times": {"this_property": ["r²SCAN single point with electric field gradients, 2 runs (9 atoms): 9 s (1,536 k-points) and 15 s (3,240 k-points) on 16 vCPUs (AMD EPYC).", "r²SCAN single point (9 atoms, 726 k-points): 22 s on 4 vCPUs (AMD EPYC).", "Together these used 7.9 vCPU-minutes."]}}